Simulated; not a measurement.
{"material": "Cu(001) on TaN-ended Ta₂N(10−11) (ε-Fe₂N structure)", "family": "metal films on conducting carbides and nitrides", "design": {"metal": "Cu(001)", "substrate": "Ta2N(10-11):TaN"}, "interface": "Cu(001) on TaN-ended Ta₂N(10−11) (ε-Fe₂N structure)", "metal_structure": "fcc", "model": "A clean film on a clean face, at 0 K. It is strained to a common cell with at least six of its atoms to a layer, and never to a smaller one or a multiple of that, even where the two lattices match, so it usually meets the face at many different sites. The work of adhesion is the work to part them, or twice the metal's surface energy if that is less. The contact angle follows from it by the Young–Dupré equation.", "method": "r²SCAN+rVV10 with PAW at 450 eV, in the DFT code. The learned potential PET-MAD searched for the face's reconstruction and the film's placing, and DFT relaxed the lowest that it found, with the ceramic's lower half held and the film's outer layers rigid. There is no dipole correction. Each material's crystal and surface energy, and an insulator's band edges, were calculated once beforehand, and aren't among this design's timed runs.", "check_against_measurements": {"summary": "The work of adhesion was compared with published wetting, mostly read at second hand (Samsonov 1980, Xiao 1996, Nicholas 1998, Frage 2002, and others). Nearly all is of liquid drops, whose works were divided by 0.78, the median ratio of the liquids' measured tensions to the calculated surface energies. Only six pairs on these crystals were scored, too few for a verdict. Changes between Ag, Cu, Co and Ni on TiN were 0.89 J/m² off, against 1.68 for predicting none. The one change of substrate was 2.7 J/m² off, against a single doubtful angle for Co on ZrN, so the least change is supported only for a change of metal. On TiN and TiC, Ag, Cu, Co and Sn came out 0.5 to 1.2 J/m² too high. Pairs that reacted in the laboratory or were disputed were left out, though some are allowed here, such as Co on TiC. The angle was not scored, and the height is unchecked. Those six are all on the rock salt structure. Two that were found later, Cu on Mo₂C and Ag on Ti₂SnC, were missed by 0.1 and 0.2 J/m². The second was calculated to wet fully, so its value is just twice silver's surface energy. The other structures are unchecked, as are films of Sb, Bi and compounds.", "properties": {"work of adhesion": {"bar": "missed, with an error in a change of 1.30 J/m² where at most 0.45 was allowed, on 4 independent changes where 8 were needed", "least_change_taken_as_resolved": "1.5 J/m²"}}}, "warnings": ["This face's ending names its highest atoms, or an ionic crystal's highest cation, which needn't make up its whole outer plane."], "work_of_adhesion_J_per_m2": 2.63, "work_to_part_J_per_m2": 2.63, "work_to_part_before_sides_relax_J_per_m2": 2.97, "work_to_part_by_PET_MAD_J_per_m2": 2.15, "given_back_as_sides_relax_J_per_m2": {"film": 0.15, "ceramic": 0.2}, "contact_angle_degrees": 73, "metal_surface_energy_J_per_m2": 2.02, "ceramic_surface_energy_mean_of_both_faces_J_per_m2": 3.28, "first_layer_above_highest_ceramic_atom_angstrom": 1.87, "first_layer_to_nearest_ceramic_atom": {"Cu–Ta": {"least_angstrom": 2.47, "mean_angstrom": 2.7, "film_atoms": 16, "film_atoms_near_the_least": 11, "near_means_within_angstrom": 0.35}, "Cu–N": {"least_angstrom": 1.96, "mean_angstrom": 2.83, "film_atoms": 16, "film_atoms_near_the_least": 3, "near_means_within_angstrom": 0.35}}, "in_the_top_angstrom_of_a_cell_of_the_bare_face": "2 N and 2 Ta", "area_angstrom2": 106.4, "film_principal_strains": [0.0483, 0.0003], "angle_as_laid_between_film_shortest_in_plane_bond_and_face_shortest_repeat_degrees": 0.0, "k_mesh": [5, 2, 1], "crystals": ["Ta₂N is indexed in P-31m, with a = 5.279 Å, c = 4.921 Å, as DFT relaxed it. It started from the Materials Project's entry mp-1079438, which PET-MAD relaxed first."], "structure_relaxed_by_PET_MAD": {"cell_angstrom": [[1.931, 4.913, 0.0], [-17.789, 9.826, 0.0], [0.0, 0.0, 27.302]], "elements": ["Ta", "Ta", "Ta", "Ta", "Ta", "Ta", "Ta", "Ta", "Ta", "N", "N", "N", "Ta", "Ta", "Ta", "N", "N", "N", "Ta", "Ta", "Ta", "N", "N", "N", "Ta", "Ta", "Ta", "Ta", "Ta", "Ta", "Ta", "Ta", "Ta", "Ta", "Ta", "Ta", "N", "N", "N", "Ta", "Ta", "Ta", "N", "N", "N", "Ta", "Ta", "Ta", "N", "N", "N", "Ta", "Ta", "Ta", "Ta", "Ta", "Ta", "Ta", "Ta", "Ta", "Ta", "Ta", "Ta", "N", "N", "N", "Ta", "Ta", "Ta", "N", "N", "N", "Ta", "Ta", "Ta", "N", "N", "N", "Ta", "Ta", "Ta", "Cu", "Cu", "Cu", "Cu", "Cu", "Cu", "Cu", "Cu", "Cu", "Cu", "Cu", "Cu", "Cu", "Cu", "Cu", "Cu", "Cu", "Cu", "Cu", "Cu", "Cu", "Cu", "Cu", "Cu", "Cu", "Cu", "Cu", "Cu", "Cu", "Cu", "Cu", "Cu", "Cu", "Cu", "Cu", "Cu", "Cu", "Cu", "Cu", "Cu", "Cu", "Cu", "Cu", "Cu", "Cu", "Cu", "Cu", "Cu", "Cu", "Cu", "Cu", "Cu", "Cu", "Cu", "Cu", "Cu", "Cu", "Cu", "Cu", "Cu", "Cu", "Cu", "Cu", "Cu"], "positions_angstrom": [[-0.209, 1.63, 5.5], [-5.495, 6.543, 5.5], [-10.781, 11.456, 5.5], [-2.83, 2.124, 5.998], [-8.116, 7.037, 5.998], [-13.402, 11.95, 5.998], [-5.138, 3.947, 6.497], [-10.424, 8.86, 6.497], [-15.71, 13.774, 6.497], [-3.08, 4.065, 6.634], [-8.366, 8.978, 6.634], [-15.582, 8.978, 6.634], [-0.985, 4.128, 6.986], [-6.271, 9.041, 6.986], [-13.488, 9.041, 6.986], [0.511, 2.659, 7.172], [-4.775, 7.572, 7.172], [-11.991, 7.572, 7.172], [-3.323, 6.01, 7.468], [-10.539, 6.01, 7.468], [-15.825, 10.923, 7.468], [-1.179, 6.126, 7.834], [-8.396, 6.126, 7.834], [-13.682, 11.039, 7.834], [-0.962, 1.324, 8.128], [-6.248, 6.237, 8.128], [-11.534, 11.15, 8.128], [-3.303, 3.172, 8.697], [-8.588, 8.086, 8.697], [-13.874, 12.999, 8.697], [0.963, 3.393, 9.16], [-4.323, 8.306, 9.16], [-11.539, 8.306, 9.16], [-1.378, 5.267, 9.782], [-8.595, 5.267, 9.782], [-13.881, 10.18, 9.782], [0.76, 5.374, 10.05], [-6.457, 5.374, 10.05], [-11.743, 10.287, 10.05], [-4.316, 5.482, 10.32], [-9.596, 10.389, 10.325], [-16.811, 10.395, 10.335], [-2.825, 3.966, 10.629], [-8.114, 8.88, 10.642], [-15.326, 8.884, 10.653], [-1.37, 2.419, 10.977], [-6.665, 7.331, 10.966], [-11.947, 12.249, 10.98], [0.765, 2.494, 11.201], [-4.531, 7.408, 11.189], [-11.737, 7.402, 11.184], [-4.327, 2.653, 11.416], [-9.604, 7.555, 11.434], [-14.892, 12.48, 11.447], [0.615, 4.468, 11.982], [-6.627, 4.464, 11.979], [-11.882, 9.372, 11.971], [-2.448, 4.767, 12.579], [-7.718, 9.658, 12.609], [-14.951, 9.676, 12.631], [0.584, 1.645, 13.253], [-4.702, 6.547, 13.226], [-9.976, 11.458, 13.226], [-2.542, 6.692, 13.402], [-9.747, 6.672, 13.438], [-15.047, 11.617, 13.458], [-2.356, 1.758, 13.694], [-7.633, 6.669, 13.723], [-12.922, 11.584, 13.703], [1.098, 5.181, 13.974], [-6.114, 5.169, 13.919], [-11.383, 10.105, 13.948], [-4.636, 3.686, 14.205], [-9.929, 8.588, 14.201], [-15.206, 13.532, 14.24], [-2.553, 3.725, 14.437], [-7.802, 8.629, 14.487], [-15.018, 8.599, 14.51], [-0.529, 3.927, 14.576], [-5.744, 8.806, 14.633], [-12.958, 8.834, 14.571], [-2.644, 3.596, 16.435], [-1.587, 6.06, 16.391], [-4.003, 7.128, 16.275], [-6.32, 7.808, 16.848], [-8.524, 8.914, 16.433], [-10.973, 9.815, 16.451], [-13.398, 10.665, 16.519], [-15.692, 11.688, 16.471], [-17.983, 12.416, 16.636], [-4.982, 4.624, 16.621], [-7.32, 5.529, 16.668], [-9.564, 6.458, 16.445], [-9.957, 12.209, 16.351], [-12.559, 13.038, 16.511], [-14.749, 14.124, 16.723], [-17.019, 15.011, 16.551], [-1.94, 1.939, 18.257], [-0.97, 4.386, 18.199], [-3.25, 5.36, 18.194], [-5.577, 6.2, 18.372], [-8.057, 7.178, 18.346], [-10.312, 8.131, 18.183], [-12.674, 8.951, 18.167], [-14.972, 9.931, 18.288], [-17.327, 10.851, 18.358], [-2.322, 7.747, 18.203], [-4.634, 8.687, 18.308], [-7.034, 9.643, 18.307], [-9.333, 10.566, 18.199], [-11.679, 11.459, 18.224], [-14.064, 12.338, 18.31], [-16.404, 13.302, 18.308], [-2.597, 3.629, 20.022], [-1.632, 6.085, 20.022], [-3.976, 7.006, 20.022], [-6.32, 7.928, 20.022], [-8.664, 8.849, 20.022], [-11.008, 9.77, 20.022], [-13.353, 10.691, 20.022], [-15.697, 11.613, 20.022], [-18.041, 12.534, 20.022], [-4.941, 4.55, 20.022], [-7.285, 5.471, 20.022], [-9.63, 6.392, 20.022], [-10.043, 12.227, 20.022], [-12.387, 13.148, 20.022], [-14.732, 14.069, 20.022], [-17.076, 14.99, 20.022], [-1.907, 1.94, 21.802], [-0.942, 4.396, 21.802], [-3.286, 5.318, 21.802], [-5.63, 6.239, 21.802], [-7.975, 7.16, 21.802], [-10.319, 8.081, 21.802], [-12.663, 9.002, 21.802], [-15.007, 9.924, 21.802], [-17.352, 10.845, 21.802], [-2.321, 7.774, 21.802], [-4.665, 8.695, 21.802], [-7.009, 9.617, 21.802], [-9.354, 10.538, 21.802], [-11.698, 11.459, 21.802], [-14.042, 12.38, 21.802], [-16.386, 13.302, 21.802]]}, "structure_relaxed_by_DFT": {"cell_angstrom": [[1.931, 4.913, 0.0], [-17.789, 9.826, 0.0], [0.0, 0.0, 27.302]], "elements": ["Ta", "Ta", "Ta", "Ta", "Ta", "Ta", "Ta", "Ta", "Ta", "N", "N", "N", "Ta", "Ta", "Ta", "N", "N", "N", "Ta", "Ta", "Ta", "N", "N", "N", "Ta", "Ta", "Ta", "Ta", "Ta", "Ta", "Ta", "Ta", "Ta", "Ta", "Ta", "Ta", "N", "N", "N", "Ta", "Ta", "Ta", "N", "N", "N", "Ta", "Ta", "Ta", "N", "N", "N", "Ta", "Ta", "Ta", "Ta", "Ta", "Ta", "Ta", "Ta", "Ta", "Ta", "Ta", "Ta", "N", "N", "N", "Ta", "Ta", "Ta", "N", "N", "N", "Ta", "Ta", "Ta", "N", "N", "N", "Ta", "Ta", "Ta", "Cu", "Cu", "Cu", "Cu", "Cu", "Cu", "Cu", "Cu", "Cu", "Cu", "Cu", "Cu", "Cu", "Cu", "Cu", "Cu", "Cu", "Cu", "Cu", "Cu", "Cu", "Cu", "Cu", "Cu", "Cu", "Cu", "Cu", "Cu", "Cu", "Cu", "Cu", "Cu", "Cu", "Cu", "Cu", "Cu", "Cu", "Cu", "Cu", "Cu", "Cu", "Cu", "Cu", "Cu", "Cu", "Cu", "Cu", "Cu", "Cu", "Cu", "Cu", "Cu", "Cu", "Cu", "Cu", "Cu", "Cu", "Cu", "Cu", "Cu", "Cu", "Cu", "Cu", "Cu"], "positions_angstrom": [[-0.209, 1.63, 5.5], [-5.495, 6.543, 5.5], [-10.781, 11.456, 5.5], [-2.83, 2.124, 5.998], [-8.116, 7.037, 5.998], [-13.402, 11.95, 5.998], [-5.138, 3.947, 6.497], [-10.424, 8.86, 6.497], [-15.71, 13.774, 6.497], [-3.08, 4.065, 6.634], [-8.366, 8.978, 6.634], [-15.582, 8.978, 6.634], [-0.985, 4.128, 6.986], [-6.271, 9.041, 6.986], [-13.488, 9.041, 6.986], [0.511, 2.659, 7.172], [-4.775, 7.572, 7.172], [-11.991, 7.572, 7.172], [-3.323, 6.01, 7.468], [-10.539, 6.01, 7.468], [-15.825, 10.923, 7.468], [-1.179, 6.126, 7.834], [-8.396, 6.126, 7.834], [-13.682, 11.039, 7.834], [-0.962, 1.324, 8.128], [-6.248, 6.237, 8.128], [-11.534, 11.15, 8.128], [-3.303, 3.172, 8.697], [-8.588, 8.086, 8.697], [-13.874, 12.999, 8.697], [0.963, 3.393, 9.16], [-4.323, 8.306, 9.16], [-11.539, 8.306, 9.16], [-1.378, 5.267, 9.782], [-8.595, 5.267, 9.782], [-13.881, 10.18, 9.782], [0.76, 5.374, 10.05], [-6.457, 5.374, 10.05], [-11.743, 10.287, 10.05], [-4.315, 5.485, 10.29], [-9.593, 10.396, 10.304], [-16.81, 10.398, 10.309], [-2.842, 3.948, 10.594], [-8.127, 8.862, 10.614], [-15.341, 8.864, 10.618], [-1.376, 2.416, 10.963], [-6.667, 7.329, 10.958], [-11.947, 12.247, 10.959], [0.754, 2.493, 11.179], [-4.539, 7.408, 11.166], [-11.746, 7.408, 11.173], [-4.328, 2.634, 11.396], [-9.603, 7.547, 11.421], [-14.891, 12.465, 11.423], [0.593, 4.458, 11.962], [-6.649, 4.458, 11.96], [-11.917, 9.374, 11.959], [-2.492, 4.74, 12.539], [-7.751, 9.637, 12.583], [-14.984, 9.65, 12.593], [0.577, 1.638, 13.207], [-4.707, 6.54, 13.181], [-9.991, 11.456, 13.188], [-2.573, 6.674, 13.356], [-9.78, 6.66, 13.398], [-15.072, 11.601, 13.399], [-2.388, 1.778, 13.626], [-7.659, 6.684, 13.692], [-12.952, 11.613, 13.651], [1.072, 5.194, 13.923], [-6.122, 5.18, 13.896], [-11.403, 10.117, 13.912], [-4.671, 3.687, 14.152], [-9.968, 8.589, 14.157], [-15.242, 13.543, 14.178], [-2.588, 3.717, 14.404], [-7.844, 8.626, 14.464], [-15.046, 8.595, 14.486], [-0.573, 3.944, 14.506], [-5.774, 8.8, 14.563], [-12.989, 8.857, 14.53], [-2.667, 3.585, 16.359], [-1.585, 6.07, 16.314], [-4.039, 7.113, 16.189], [-6.339, 7.848, 16.767], [-8.55, 8.92, 16.372], [-10.963, 9.792, 16.388], [-13.382, 10.672, 16.453], [-15.688, 11.642, 16.389], [-17.953, 12.44, 16.543], [-4.984, 4.596, 16.554], [-7.307, 5.555, 16.559], [-9.553, 6.454, 16.351], [-9.934, 12.191, 16.244], [-12.578, 13.02, 16.438], [-14.758, 14.109, 16.638], [-17.006, 15.035, 16.432], [-1.925, 1.943, 18.146], [-0.964, 4.391, 18.089], [-3.257, 5.359, 18.094], [-5.584, 6.213, 18.246], [-8.049, 7.172, 18.245], [-10.312, 8.109, 18.103], [-12.68, 8.937, 18.061], [-14.983, 9.925, 18.184], [-17.332, 10.853, 18.24], [-2.333, 7.734, 18.116], [-4.647, 8.7, 18.212], [-7.033, 9.66, 18.198], [-9.336, 10.571, 18.105], [-11.675, 11.457, 18.12], [-14.075, 12.334, 18.216], [-16.4, 13.313, 18.21], [-2.599, 3.629, 19.89], [-1.634, 6.086, 19.89], [-3.978, 7.007, 19.89], [-6.322, 7.928, 19.89], [-8.666, 8.849, 19.89], [-11.01, 9.771, 19.89], [-13.355, 10.692, 19.89], [-15.699, 11.613, 19.89], [-18.043, 12.534, 19.89], [-4.943, 4.55, 19.89], [-7.287, 5.472, 19.89], [-9.632, 6.393, 19.89], [-10.045, 12.227, 19.89], [-12.389, 13.148, 19.89], [-14.734, 14.07, 19.89], [-17.078, 14.991, 19.89], [-1.91, 1.94, 21.671], [-0.944, 4.397, 21.671], [-3.288, 5.318, 21.671], [-5.633, 6.239, 21.671], [-7.977, 7.16, 21.671], [-10.321, 8.082, 21.671], [-12.665, 9.003, 21.671], [-15.01, 9.924, 21.671], [-17.354, 10.845, 21.671], [-2.323, 7.774, 21.671], [-4.667, 8.696, 21.671], [-7.011, 9.617, 21.671], [-9.356, 10.538, 21.671], [-11.7, 11.459, 21.671], [-14.044, 12.381, 21.671], [-16.388, 13.302, 21.671]]}, "run_times": ["search of a film's placings with PET-MAD (145 atoms): 99 s on 16 vCPUs (AMD EPYC).", "r²SCAN+rVV10 relaxation of a slab, 5 runs (64 to 145 atoms): 59 to 681 s each on 16 vCPUs (AMD EPYC, Intel Xeon)."]}